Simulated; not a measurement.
{"formula": "K2Mn2C12O12·2H2O", "space_group": "P2_1/c", "property": "magnetic ordering temperature, exchange couplings and magnons", "method": {"name": "r²SCAN+rVV10 fit to collinear orders' energies, with a classical Monte Carlo", "program": "The DFT code and UppASD 6.0.2", "known_error": "On insulators in our tests, it came within a quarter of the measured ordering temperature for 8 of 17, and was mostly too high."}, "notes": ["The couplings are from the energies of collinear orders, with the relaxed crystal held. 21 runs were made, in cells of up to 136 atoms. The k-meshes have 8 to 16 points.", "The magnons are from linear spin-wave theory without anisotropy.", "The Curie–Weiss temperature is much rougher than an ordering temperature, and can have the wrong sign where couplings compete.", "A coupling's neighbours are the number of such pairs that an atom of its first site has, on average.", "With the same couplings, quantum spins S would have mean-field and Curie–Weiss temperatures (S + 1)/S times as large as these classical ones.", "For Cr, Mn, Fe and Ni, r²SCAN's couplings are about 1.2 to 2.2 times too strong (judging by Alaei et al., arXiv:2504.15764). Classical spins order too low, which partly hides that in the temperature.", "The remaining notes are on the crystal's structure and ground state.", "Without a U, the gap in r²SCAN+rVV10 of a compound with moments on an open d shell can be several times too narrow.", "r²SCAN+rVV10 can choose the wrong magnetic order, or give one to a crystal that really has none."], "structure": {"cell": {"a": 8.354, "b": 10.812, "c": 9.303, "beta": 118.49}, "sites": [["K", "4e", 0.1153, 0.1746, 0.1238], ["Mn", "4e", 0.4161, 0.5967, 0.6825], ["H", "4e", 0.3724, 0.1132, 0.4796], ["H", "4e", 0.4154, 0.2522, 0.524], ["C", "4e", 0.0529, 0.5618, 0.9], ["C", "4e", 0.1162, 0.6167, 0.7872], ["C", "4e", 0.1212, 0.0108, 0.6685], ["C", "4e", 0.173, 0.5536, 0.0674], ["C", "4e", 0.2441, 0.0314, 0.8487], ["C", "4e", 0.3443, 0.6286, 0.1325], ["O", "4e", 0.0355, 0.7067, 0.7002], ["O", "4e", 0.2051, 0.522, 0.4479], ["O", "4e", 0.2473, 0.5557, 0.7873], ["O", "4e", 0.3242, 0.7346, 0.0702], ["O", "4e", 0.3733, 0.1074, 0.8873], ["O", "4e", 0.3879, 0.1744, 0.5615], ["O", "4e", 0.4938, 0.587, 0.2417]], "relaxed_in": "r²SCAN+rVV10", "starting_structure": "a measured one from the Crystallography Open Database"}, "values": {"neel_temperature_K": 8.3, "mean_field_temperature_K": 17, "curie_weiss_temperature_K": -19, "model_keeps_the_order": true, "magnon_bandwidth_meV": 1.7, "fastest_magnon_speed_km_per_s": 0.98, "slowest_magnon_speed_km_per_s": 0.41, "mean_spins_with_what_they_induce_μB": {"Mn": 5.0}, "chief_couplings": [{"pair": "Mn–Mn", "distance_Å": 4.73, "neighbours": 1, "spins": "opposed", "J_meV": -2.13}, {"pair": "Mn–Mn", "distance_Å": 5.58, "neighbours": 2, "spins": "opposed", "J_meV": -1.12}, {"pair": "Mn–Mn", "distance_Å": 5.71, "neighbours": 2, "spins": "parallel", "J_meV": -0.15}, {"pair": "Mn–Mn", "distance_Å": 5.77, "neighbours": 1, "spins": "opposed", "J_meV": -0.08}, {"pair": "Mn–Mn", "distance_Å": 8.08, "neighbours": 2, "spins": "parallel", "J_meV": -0.01}, {"pair": "Mn–Mn", "distance_Å": 8.35, "neighbours": 2, "spins": "parallel", "J_meV": 0.01}, {"pair": "Mn–Mn", "distance_Å": 8.82, "neighbours": 2, "spins": "parallel", "J_meV": 0.0}, {"pair": "Mn–Mn", "distance_Å": 8.91, "neighbours": 1, "spins": "opposed", "J_meV": -0.15}, {"pair": "Mn–Mn", "distance_Å": 9.3, "neighbours": 2, "spins": "parallel", "J_meV": 0.0}, {"pair": "Mn–Mn", "distance_Å": 9.35, "neighbours": 2, "spins": "opposed", "J_meV": -0.02}]}, "ground_state": {"method": "r²SCAN+rVV10", "program": "dft", "energy_above_hull_meV_per_atom": 127, "magnetic_order": "antiferromagnetic"}, "notes_on_the_results": {"notes": ["They are fitted to E = −Σ J e·e over pairs of unit vectors, so a positive J favours parallel spins. There are 12 couplings, out to 9.4 Å, which take in those of longer bonds. Of the couplings, 2 are too small to tell from none, and taken as none. The fit misses the energies by 0.00 meV per spin, where those energies span 4.6 meV per spin.", "All of one atom's couplings add up to: Mn +4.35 meV. In such a sum each counts as positive where it favours this order. In the model, parallel spins lie 4.6 meV per spin above this order, with the structure held.", "In the model this order is stable against every small turn, so no spiral, canting or other order lies lower."]}, "run_times": {"this_property": ["r²SCAN+rVV10 single point, 21 runs (spin-polarised): from 21 s (68 atoms, 16 k-points) to 2.1 min (136 atoms, 12 k-points) on 16 vCPUs, summing to 18 min.", "UppASD, classical Heisenberg Monte Carlo temperature scan with the model's ground state and spin waves (4 spins and 34 couplings per cell, supercells of some thousands of spins): 22 s on 16 vCPUs (AMD EPYC).", "Together these used 4.9 vCPU-hours."]}}